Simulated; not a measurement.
{"fragment": "CH3", "formula": "CH3", "covered_by": "acac*, 5 in the cell, or 3.1 a nm²", "abbreviations": {"acac": "acetylacetonate, C5H7O2"}, "face": "Ir(111)", "about": "Part of a network of reactions for the thermal atomic layer deposition of Ir on itself. The slab was cut from the crystal at rev-vdW-DF2's lattice (a = 3.859 Å), and is 11.1 Å thick, with its lowest 67% of atoms held. In rev-vdW-DF2's tests of this slab with Cl, CO and an adatom, a finer k-mesh than the energies' moved an energy of adsorption by up to 0.02 eV (1.0%), a wider cell (where the site was the same) by 0.05 eV (2.3%), and more held layers by 0.06 eV (2.9%), where the percentages are of those energies' mean size.", "method": "Plane-wave PAW DFT in our DFT code. rev-vdW-DF2 made the structures and vibrations, from starts that learned potentials proposed, and r²SCAN+rVV10, optB88-vdW and RPBE are single points on those structures. optB88-vdW is close kin to rev-vdW-DF2, so their agreement shows little. RPBE has no dispersion, so it binds large fragments too weakly, to the slab and to each other. A star marks what is adsorbed. Energies are electronic, with no zero-point energy unless they say so. PET-MAD ran with D3 dispersion. The slab is Ir150, with its lowest 100 atoms held, in a cell of 1.61 nm² by 30 Å, with a dipole correction. Its k-mesh is 2×2 shifted for structures and 3×3 shifted for energies, which are extrapolated from a Gaussian smearing of 0.2 eV. Each energy had a search for lower electronic states. rev-vdW-DF2's also tested for a magnet, and the other methods have spin only where it found one. In a bond or a structure the slab's atoms are marked (s) and the layer's (l), and z is from the slab's highest atom under the layer alone. Atoms count as bonded within 1.22 times the sum of their covalent radii plus 0.1 Å, and hollows of different stacking aren't told apart. Wavenumbers are with the slab held still, so by the reduced mass the stretch of a bond to one of its atoms is too low, by up to about half where that atom is much the lighter. The layer is held still too, so the stretch of a heavy atom's bond to one of its light atoms can be several times too low. The layer's copies are spectators, and whatever the equation names is added to them. Every structure has that same count, which stay whole on the slab but are arranged anew, and its energy is taken against the layer alone, as its own search arranged it, which needn't be the lowest way. What is added can squeeze the spectators into the rest of a small cell, which can cost more than on a wide face at this coverage. Only a metal atom that is added, bare or in a complex, may bond to spectators, and not if one of its ligands is their like. Any other bond to one counts as another species, and so as another step. Whether such a layer would form, or last at a process's temperature, isn't tested here.", "the_layer_alone_in_rev-vdW-DF2": {"copies_by_their_bonds": {"C to 1 Ir; O to 1 Ir (×2)": 3, "C to 1 Ir (×2); O to 1 Ir (×2)": 2}}, "known_errors": ["Against 9 binding energies of H, O and small molecules on Ru, Rh and Ir, derived from measurements, the mean absolute error was 0.33 eV (29% of the mean size) in rev-vdW-DF2, 0.49 (43%) in r²SCAN+rVV10, 0.33 (29%) in optB88-vdW and 0.29 (25%) in RPBE. In rev-vdW-DF2, all of them were too strong. RPBE's error is mostly that of NH₃ and two alkanes, which it binds too weakly or not at all. In rev-vdW-DF2, 7 differences between them of over 0.2 eV (0.61 on average) were 25% off, and 100% had the right sign. So rev-vdW-DF2 missed our pass mark (0.2 eV and 25%, with differences under 50% off and 85% right in sign). Trends between faces are barely tested. No measured case had a halogen, a precursor or a large ligand, or was on Mo or a compound.", "That check is of clean faces. Among spectators only two values were checked, water's binding among O on Ru and CO's barrier to burning among O on Rh (with 0.44 of a layer, against the measured 0.5), and the mean absolute error was 0.18 eV (20% of the mean size) in rev-vdW-DF2, 0.33 (37%) in r²SCAN+rVV10, 0.18 (21%) in optB88-vdW and 0.27 (30%) in RPBE. These are too few for a pass.", "A lower arrangement may exist. A fragment that is no step's reactant has seldom had such a start.", "Of 161 random states and tops on covered faces, a search twice as long from another seed found one lower by over 0.1 eV for 29 (18%), by 1.12 eV at most, and only a higher one for 25. It found one for 1 of the 2 that had none.", "In 14 random cases with no spin in the narrower cells, VASP's r²SCAN+rVV10 gave the saddles' heights over their two ends within 0.008 eV of this program's on average (1.0% of their mean size), and 0.04 eV at worst."], "search": "The learned potential PET-MAD relaxed 73 starts, and then 32 changes to the lowest. Some were set aside, as a spectator broke up (22 starts); two spectators came within bonding distance (3 starts); it bonded to a spectator (2 starts). Another learned potential relaxed the lowest again. DFT relaxed 4 of the proposed structures.", "reaction": "CH3(g) → CH3*", "its_energy_eV": {"covered": {"rev-vdW-DF2": -1.73, "r²SCAN+rVV10": -1.65, "optB88-vdW": -1.67, "RPBE": -0.94, "range": "0.79 eV, 53% of their mean size (0.08 eV without RPBE)", "signs": "agree"}, "clean": {"rev-vdW-DF2": -2.22, "r²SCAN+rVV10": -2.16, "optB88-vdW": -2.19, "RPBE": -1.69}}, "rise_from_the_clean_face_eV": {"rev-vdW-DF2": 0.49, "r²SCAN+rVV10": 0.51, "optB88-vdW": 0.52, "RPBE": 0.74, "range": "0.25 eV, 44% of their mean size (0.03 eV without RPBE)", "signs": "agree"}, "in_rev-vdW-DF2": {"bonded": "C to 1 Ir", "bonded_on_the_clean_face": "C to 1 Ir", "bonds_to_the_slab_Å": {"C1–Ir(s)": [2.12]}, "own_bonds_Å": {"C1–H2": 1.1, "C1–H3": 1.1, "C1–H4": 1.1}, "bader_charge_e": -0.17, "bader_charges_e": {"C1": -0.15, "H2": 0.0, "H3": -0.02, "H4": -0.01}, "work_function_eV": {"the_layer_alone": 3.24, "with_it": 3.22}, "wavenumbers_cm-1": "188 196 276 481 742 755 1158 1395 1398 2920 2995 3031", "to_the_nearest_spectators_Å": ["H4–H(l) 2.00", "H4–O(l) 2.39", "H3–H(l) 2.40"], "structure_Å": "C1 0.00 0.00 2.06; H2 -1.07 -0.02 2.31; H3 0.46 -0.92 2.45; H4 0.45 0.89 2.53; Ir(s) 0.29 0.10 -0.04; H(l) 2.43 0.58 2.55; O(l) 1.82 2.80 2.08; H(l) -0.50 -2.62 3.85"}, "notes": ["Some of the clean face's values are from a cell of another width."], "run_times": ["a search for a fragment's layers with the learned potential PET-MAD (276 atoms): 7,503 s on 16 vCPUs (AMD EPYC).", "anneals by molecular dynamics, and relaxations with a learned potential, and not DFT (220 atoms): 168 s on one shared H100.", "relaxations with a learned potential, and not DFT, 2 runs (220 to 224 atoms): 4 to 5 s each on one shared H100.", "rev-vdW-DF2 relaxation of a slab in our DFT code, 9 runs (220 to 224 atoms): 433 to 1,652 s each on 16 vCPUs (AMD EPYC, Intel Xeon).", "a run of our DFT code that needed more memory (220 atoms): 724 s on 32 vCPUs (AMD EPYC).", "rev-vdW-DF2 single point on a slab in our DFT code, with a search for lower electronic states (220 atoms): 925 s on 60 vCPUs (Intel Xeon).", "a search for a fragment's poses with the learned potential PET-MAD (154 atoms): 278 s on 16 vCPUs (AMD EPYC).", "a search for a fragment's poses among spectators with the learned potential PET-MAD (224 atoms): 1,875 s on 16 vCPUs (Intel Xeon).", "rev-vdW-DF2 single point on a slab in our DFT code, with a search for lower electronic states, 2 runs (220 to 224 atoms): 1,323 to 3,268 s each on 32 vCPUs (AMD EPYC, Intel Xeon).", "r²SCAN+rVV10 single point on a slab in our DFT code, with a search for lower electronic states, 2 runs (220 to 224 atoms): 437 to 532 s each on 32 vCPUs (AMD EPYC).", "optB88-vdW single point on a slab in our DFT code, with a search for lower electronic states, 2 runs (220 to 224 atoms): 137 to 193 s each on 32 vCPUs (AMD EPYC, Intel Xeon).", "RPBE single point on a slab in our DFT code, with a search for lower electronic states, 2 runs (220 to 224 atoms): 128 to 166 s each on 32 vCPUs (AMD EPYC).", "rev-vdW-DF2 single point on a slab in our DFT code, with a search for lower electronic states (220 atoms): 176 s on 16 vCPUs (AMD EPYC).", "rev-vdW-DF2 force constants of an adsorbate by finite differences in our DFT code (224 atoms): 1,582 s on 16 vCPUs (AMD EPYC)."]}